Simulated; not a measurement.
{"formula": "Sr5Ca3Mn5Ti3O24", "space_group": "P1", "property": "orbital make-up of the electronic states", "method": {"name": "r²SCAN+U (U = 1.7 eV on Mn and 1.4 eV on Ti), with Löwdin's projections of the states", "program": "our DFT code", "known_error": "In our tests on eleven compounds of Cr to Ni, VASP's U, which acts on other orbitals than our DFT code's, gave the d states 1 to 9 points more of the valence edge, in one made the lowest empty state another band's, and moved the d states' centre up by up to 0.4 eV and the anion's p down by up to 0.6 in the five where those were compared, while another choice of orbitals often changes a share by 10 to 60% of itself."}, "notes": ["Our DFT code projects the states on free atoms' orbitals, made orthogonal by Löwdin's method, and our own script averages over energy, so counts and shares are approximate.", "A shell's centre is the mean energy of the middle 80% of its filled states, over all its element's atoms, and its marks are the means around their 10% and 90% points. Its count includes its share of the bonds, so a formally empty shell has one too.", "What a shell has below the lowest energy that is counted, as in the 2s bands of N, O and F, is left out, so its count can be short.", "Energies are from the valence-band top, and states are counted down to −12 eV. A shell may have gaps between its marks, so its centre is a mean and needn't be a level. Weight in a distant band can pull a mark far out, and the centre too.", "The U lowers the filled states of the shell that it acts on and raises the empty ones, so these figures depend on its size.", "The shares of the highest filled and the lowest empty state are means over any states that are degenerate with them. Those within 0.3 eV can differ, since a flatter band nearby can outweigh that state.", "The rest of the states lies in shells that aren't named, such as most elements' outer s, or in no orbital, as between the atoms. Most metals' empty p shells aren't projected on, so their neighbours' counts and shares take in part of that weight.", "The empty d shells of Sr and Ca are projected on for the shares, and not for the counts.", "The d shells of Sr and Ca are wide enough to take in part of the neighbours' states, so their weight in the filled states can be too high.", "The remaining notes are on the crystal's structure and ground state.", "In our tests on oxides, the gap in r²SCAN with a U missed measured ones by 0.5 eV on average, and was about as often too wide as too narrow.", "r²SCAN+U can choose the wrong magnetic order, or give one to a crystal that really has none."], "caution": "The crystal's structure or ground state is in some doubt; see the notes after the results.", "values": {"filled_shells": {"Mn 3d": {"electrons_per_atom": 4.8, "centre_eV": -4.13, "lower_mark_eV": -5.4, "upper_mark_eV": -1.1}, "Ti 3d": {"electrons_per_atom": 1.9, "centre_eV": -3.3, "lower_mark_eV": -4.6, "upper_mark_eV": -1.4}, "O 2p": {"electrons_per_atom": 5.1, "centre_eV": -2.29, "lower_mark_eV": -4.8, "upper_mark_eV": -0.5}}, "shares_within_0.3_eV_of_the_valence_band_top_percent": {"O 2p": 95, "Sr 4d": 1, "Mn 3d": 1, "Ca 3d": 1, "the rest": 1}, "shares_within_0.3_eV_of_the_conduction_band_bottom_percent": {"Mn 3d": 75, "O 2p": 15, "the rest": 8}, "shares_of_the_highest_filled_state_percent": {"O 2p": 96, "Mn 3d": 1, "Sr 4d": 1, "Ca 3d": 1, "the rest": 1}, "shares_of_the_lowest_empty_state_percent": {"Mn 3d": 81, "O 2p": 10, "the rest": 9}, "other_spins_edge_below_the_valence_band_top_eV": 0.02, "other_spins_edge_above_the_conduction_band_bottom_eV": 0.0, "top_and_bottom_have_opposite_spins": true}, "structure": {"cell": {"a": 7.64, "b": 7.618, "c": 7.624, "alpha": 89.99, "beta": 90.2, "gamma": 90.01}, "sites": [["Sr", "1a", 0, 0, 0], ["Sr", "1a", -0.004, 1.0007, 0.5004], ["Sr", "1a", 0.4972, 0.4964, 0.0099], ["Sr", "1a", 0.4893, -0.0006, 0.5005], ["Sr", "1a", 0.4872, -0.0002, 0.0029], ["Ca", "1a", 0.0123, 0.4976, 0.5101], ["Ca", "1a", 0.0128, 0.4966, 1.0187], ["Ca", "1a", 0.4984, 0.4953, 0.5092], ["Mn", "1a", 0.2476, 0.2514, 0.2565], ["Mn", "1a", 0.2478, 0.7449, 0.2565], ["Mn", "1a", 0.2471, 0.745, 0.7543], ["Mn", "1a", 0.247, 0.2517, 0.7543], ["Mn", "1a", 0.7483, 0.2508, 0.2563], ["Ti", "1a", 0.7502, 0.2517, 0.7533], ["Ti", "1a", 0.7482, 0.7446, 0.2571], ["Ti", "1a", 0.7502, 0.7452, 0.7539], ["O", "1a", 0.0024, 0.2376, 0.7387], ["O", "1a", 0.0035, 0.7228, 0.2767], ["O", "1a", 0.0029, 0.7599, 0.7329], ["O", "1a", 0.2201, 0.4983, 0.7754], ["O", "1a", 0.2258, 0.759, 0.0057], ["O", "1a", 0.2291, -0.0007, 0.2712], ["O", "1a", 0.2639, 0.2767, 0.5051], ["O", "1a", 0.231, 0.2377, 0.006], ["O", "1a", 0.2612, -0.0011, 0.7395], ["O", "1a", 0.2708, 0.72, 0.5053], ["O", "1a", 0.2653, 0.4981, 0.2375], ["O", "1a", 0.4924, 0.2677, 0.7636], ["O", "1a", 0.4927, 0.7297, 0.7692], ["O", "1a", 0.4931, 0.7634, 0.2375], ["O", "1a", 0.4962, 0.2314, 0.2409], ["O", "1a", 0.7242, 0.4942, 0.292], ["O", "1a", 0.7322, 0.7785, 0.5032], ["O", "1a", 0.7358, -0.001, 0.7829], ["O", "1a", 0.7664, 0.2857, 0.0081], ["O", "1a", 0.7355, 0.2178, 0.4996], ["O", "1a", 0.7712, 0.7112, 0.0046], ["O", "1a", 0.7655, 0.0029, 0.2257], ["O", "1a", 0.7599, 0.4981, 0.711], ["O", "1a", 0.999, 0.2788, 0.2735]], "relaxed_in": "r²SCAN+U (U = 1.7 eV on Mn and 1.4 eV on Ti)", "starting_structure": "a calculated one from the Alexandria database"}, "ground_state": {"method": "r²SCAN+U", "program": "our DFT code", "energy_above_hull_meV_per_atom": 31, "magnetic_order": "ferrimagnetic", "kind_of_order_is_decided_in_this_method": false}, "notes_on_the_results": {"notes": ["The remaining notes are on the crystal's structure and ground state.", "The crystal's relaxation moved far from the starting structure.", "The magnetic order is undecided, since the lowest states are too close to rank with confidence."]}, "run_times": {"this_property": ["Our DFT code, r²SCAN+U single point with density of states, 2 runs (40 atoms, 4×4×4 k-mesh, 8×8×8 k-mesh for the density of states, spin-polarised): 14 to 18 min each on 16 vCPUs (AMD EPYC).", "Of these, the runs added for the analysis of the shells (methods run: r²SCAN+U) used 4.9 vCPU-hours.", "Of these, the runs added for the analysis of the band edges (methods run: r²SCAN+U) used 3.8 vCPU-hours.", "A calculation may also rest on runs that weren't added for it."]}}